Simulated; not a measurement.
{"series": "Guests making the same hops into vacancies of amorphous Ta₅₀C₂₅N₂₅, in which only the guest changes", "guest": "B", "host": "amorphous Ta₅₀C₂₅N₂₅", "what": "One B atom on a site of Ta, hopping into a vacancy of that site's element beside it. A real glass needn't diffuse by vacancies, which can close up, above all when it's warm.", "method": "Plane-wave PAW DFT in our DFT code, in neutral cells at the host's own lattice, with a Gaussian smearing of 0.1 eV and no vibrational terms. r²SCAN relaxed the atoms to about 0.025 eV/Å, and ran climbing-image elastic bands to 0.06, at the one k-point (¼, ¼, ¼) and without the program's default test that a top has only one unstable direction. Its energies are single points with a search for lower electronic states, on a shifted 2×2×2 mesh, with a smooth cutoff centred on 510 eV, and are extrapolated to no smearing. PBEsol and RPBE have the same structures, scaled to the host's volume in that functional, with no relaxation or search of their own, so a very low barrier can come out negative. They start from r²SCAN's state, or for a foreign guest from V to Ni afresh, with a moment on it.", "search": "The learned potential PET-MAD-S 1.6 tried 24 random vacancies, each with up to three of its nearest like atoms. 22 stayed open at both ends of a hop with a barrier, and each took its easiest such hop. r²SCAN ran 12 of them for the host's own atom, and these are among those that it confirmed. So they aren't a fair sample of all its sites, and probably favour that atom over a guest. A guest starts from that atom's band. The potential also relaxed three bowed paths for it, and r²SCAN ran the lowest that went another way, if that was about as low. Other neighbours' hops, and the vacancy's way back round the guest, weren't tried.", "definitions": "The substitution energy is that of exchanging a host atom for the guest, with both elements as reservoirs. It and the binding count from any lower state to which the host relaxed once its atom was put back (host_settled_by_eV). A vacancy's formation energy is against its own element too. The binding is positive where the guest makes the vacancy cheaper to form. The barrier is the path's top over its start. The activation over the host's own atom is the guest's barrier, less that atom's on the same hop and less the binding. An element's reference is its crystal, relaxed in each functional: α-rhombohedral B; body-centred cubic Ta. A rate is (kT/h) exp(−barrier/kT), with that prefactor assumed, for a guest that is already at the start. It ignores the hop back, and so is no rate of diffusion. Neighbours lie within 0.45 Å of the sum of the two covalent radii. Charges and volumes are Bader's, and are null where the program warned of unstable basins at or beside the guest, and for Be, whose charges proved erratic. Moments are Hirshfeld's, and in a host that is otherwise no magnet a small one on the cell alone may be an artefact. atoms_near lists those within 3.6 Å of the guest, by their x, y and z from it in Å. band is at the one k-point, and gives each image's distance of the guest from its start in Å, and its energy in eV. Of the other bands, an unfinished one was usually stopped as too high, so its top is no saddle, and one to no well ends under 0.05 eV below its top. band's_warnings are the program's own codes. estimated_change_at_a_relaxed_volume_eV comes from the pressures and the bulk modulus, and isn't included in any value.", "lab_check": "This sort of host hasn't been checked. In metallic glasses, changes between guests in the main method's mean activation over the host's own atom missed those in measured activation energies of diffusion by 105% of their size.", "known_errors": "Sites differ, and one guest's barriers in one host scatter by a median 60% of their mean. A missed path leaves a barrier too high. Twice as many bowed paths from another seed moved 48 barriers by a mean of 0.000 eV (0.0% of their mean size). Going from the one k-point to the mesh moved 1309 barriers of voids and vacancies by a mean of 0.05 eV (5% of their mean size), and a 3×3×3 mesh then moved 16 voids' barriers by a mean of 0.02 eV (1% of their mean size). VASP's r²SCAN, on the same structures, differed from 23 barriers by a mean of 0.005 eV (0.5% of their mean size). The test of a top's order left 13 voids' barriers unchanged, 12 of them in metallic glasses. Three more, in trial cells of nitrides, gave no comparison, as the repeat found a lower start. No larger cell was tried.", "the_host": {"cells": "3 periodic cells with no surface, chosen from four or five for a low energy and no strong Bragg peak, though so small a cell can be partly ordered or demixed. Learned potentials quenched them from the melt (NEP89, under 1 GPa, at about 800 K/ps; PET-MAD-S 1.6 at about 400 K/ps), with springs to keep hot anions from pairing. The learned PET-MAD-S 1.6 annealed each briefly and kept whichever of 370 or more local disturbances, swaps of unlike atoms among them, lowered it, and r²SCAN relaxed it to about zero stress. Such a glass can still settle further, and a deposited film can be more porous, less pure or crystalline.", "atoms_in_a_cell": {"C": 28, "N": 28, "Ta": 56}, "in_r²SCAN_without_spin": {"density_g_cm3": 13.26, "one_cell's_rough_bulk_modulus_GPa": 240, "states_at_the_Fermi_level_per_eV_and_atom": 0.29, "mean_Bader_charges_e": {"C": -1.75, "N": -1.7, "Ta": 1.73}}}, "over_the_hops": {"on_Ta_sites": {"substitution_energy_eV": {"count": 4, "mean": {"r²SCAN": 2.06, "PBEsol": 2.22, "RPBE": 1.89}, "r²SCAN's_range": [1.86, 2.38], "r²SCAN's_standard_error": 0.11, "methods'_agreement_beyond_0.05_eV": {"on_each_member's_sign": {"agree": 4, "disagree": 0}, "on_each_pair's_order": {"agree": 3, "disagree": 0, "too_close_to_tell": 3}}}, "binding_to_the_vacancy_eV": {"count": 1, "mean": {"r²SCAN": -0.59, "PBEsol": -0.53, "RPBE": -0.45}, "methods'_agreement_beyond_0.05_eV": {"on_each_member's_sign": {"agree": 1, "disagree": 0}}}, "barrier_eV": {"count": 3, "mean": {"r²SCAN": 1.1, "PBEsol": 0.8, "RPBE": 1.0}, "r²SCAN's_range": [1.07, 1.14], "r²SCAN's_standard_error": 0.02, "methods'_agreement_beyond_0.05_eV": {"on_each_member's_sign": {"agree": 3, "disagree": 0}, "on_each_pair's_order": {"agree": 0, "disagree": 2, "too_close_to_tell": 1}}}, "activation_over_the_host's_own_atom_eV": {"count": 1, "mean": {"r²SCAN": 0.55, "PBEsol": 0.38, "RPBE": 0.59}, "methods'_agreement_beyond_0.05_eV": {"on_each_member's_sign": {"agree": 1, "disagree": 0}}}}}, "hops": [{"hop": 1, "cell": 1, "between_sites_of": "Ta", "left_the_site": "With no vacancy beside it, the guest slid 1.1 Å off the site.", "no_binding": "The guest's places with and without the vacancy are 1.6 Å apart, so the difference between two sites might count as binding.", "barrier_eV": {"r²SCAN": 1.14, "PBEsol": 0.6, "RPBE": 0.92}, "end_over_start_eV": {"r²SCAN": -0.92, "PBEsol": -1.2, "RPBE": -0.91}, "substitution_energy_eV": {"r²SCAN": 1.86, "PBEsol": 2.04, "RPBE": 1.79}, "barrier_of_the_host's_own_atom_eV": {"r²SCAN": 1.54, "PBEsol": 1.58, "RPBE": 1.54}, "vacancy's_formation_energy_with_no_guest_eV": {"r²SCAN": 2.7, "PBEsol": 3.16, "RPBE": 2.43}, "log10_of_the_hop's_rate_per_s": {"100 °C": {"r²SCAN": -2.5, "PBEsol": 4.8, "RPBE": 0.4, "spread": 7.3}, "400 °C": {"r²SCAN": 4.6, "PBEsol": 8.7, "RPBE": 6.2, "spread": 4.1}}, "in_r²SCAN": {"with_no_vacancy": {"distance_from_the_site_Å": 1.1, "neighbours": {"C": {"count": 2, "shortest_Å": 1.53, "mean_Å": 1.58}, "Ta": {"count": 4, "shortest_Å": 2.21, "mean_Å": 2.4}}, "charge_e": 0.75, "volume_Å³": 6.6, "moment_μB": 0.0}, "at_the_start": {"neighbours": {"C": {"count": 2, "shortest_Å": 1.54, "mean_Å": 1.54}, "Ta": {"count": 3, "shortest_Å": 2.72, "mean_Å": 2.83}}, "charge_e": 1.46, "volume_Å³": 7.1, "moment_μB": 0.0, "atoms_near": "C -0.05 1.44 0.54; C -0.42 -0.94 -1.15; Ta 0.11 -2.71 -0.22; Ta 0.96 0.64 2.63; Ta -0.62 0.49 -2.77; C -2.74 -1.27 0.77; N -2.23 1.52 -1.70; C 0.68 1.97 -2.59; Ta -1.34 2.56 1.70; Ta -3.32 0.54 -0.32; Ta -2.30 -0.12 2.54; Ta -0.83 3.11 -1.36; Ta 1.04 -2.24 2.48; N 3.10 -0.49 -1.68; Ta -2.49 -2.24 -1.30"}, "at_the_top": {"neighbours": {"C": {"count": 3, "shortest_Å": 1.6, "mean_Å": 1.65}, "Ta": {"count": 2, "shortest_Å": 2.35, "mean_Å": 2.47}}, "charge_e": 1.73, "volume_Å³": 4.3, "moment_μB": 0.0}, "moving_most_across_the_top": "Ta, 3.3 Å from the guest", "at_the_end": {"neighbours": {"C": {"count": 1, "shortest_Å": 1.62, "mean_Å": 1.62}, "N": {"count": 2, "shortest_Å": 1.49, "mean_Å": 1.51}, "Ta": {"count": 1, "shortest_Å": 2.76, "mean_Å": 2.76}}, "charge_e": 2.15, "volume_Å³": 2.6, "moment_μB": 0.0}, "jump_Å": 2.85, "neighbours_left_behind": 5, "other_atoms_that_moved_over_1_Å": [], "band": [[0.0, 0.0], [1.1, 1.16], [1.2, -0.46], [1.7, -0.27], [2.8, -0.91], [1.7, 0.14], [2.8, -0.36], [2.9, -0.84]], "band's_warnings": ["neb_end_point"], "other_bands'_tops_eV": ["1.23"], "moved_with_spin": false, "rise_in_the_cell's_pressure_from_start_to_top_GPa": -1.1, "estimated_change_at_a_relaxed_volume_eV": {"barrier": -0.06}}}, {"hop": 2, "cell": 2, "between_sites_of": "Ta", "left_the_site": "With no vacancy beside it, the guest slid 1.3 Å off the site.", "doubts": ["At the start, the guest lies over 1 Å from its place in the hop of the host's own atom.", "Some of these results are doubtful; see the notes after them."], "barrier_eV": {"r²SCAN": 1.07, "PBEsol": 0.97, "RPBE": 1.04}, "end_over_start_eV": {"r²SCAN": -0.52, "PBEsol": -0.79, "RPBE": -0.53}, "substitution_energy_eV": {"r²SCAN": 2.03, "PBEsol": 2.43, "RPBE": 1.81}, "binding_to_the_vacancy_eV": {"r²SCAN": -0.59, "PBEsol": -0.53, "RPBE": -0.45}, "activation_over_the_host's_own_atom_eV": {"r²SCAN": 0.55, "PBEsol": 0.38, "RPBE": 0.59}, "barrier_of_the_host's_own_atom_eV": {"r²SCAN": 1.11, "PBEsol": 1.12, "RPBE": 0.91}, "vacancy's_formation_energy_with_no_guest_eV": {"r²SCAN": 2.4, "PBEsol": 2.93, "RPBE": 2.15}, "log10_of_the_hop's_rate_per_s": {"100 °C": {"r²SCAN": -1.5, "PBEsol": -0.2, "RPBE": -1.2, "spread": 1.3}, "400 °C": {"r²SCAN": 5.1, "PBEsol": 5.9, "RPBE": 5.4, "spread": 0.8}}, "in_r²SCAN": {"with_no_vacancy": {"distance_from_the_site_Å": 1.3, "neighbours": {"C": {"count": 2, "shortest_Å": 1.5, "mean_Å": 1.54}, "Ta": {"count": 4, "shortest_Å": 2.26, "mean_Å": 2.49}}, "charge_e": 0.9, "volume_Å³": 6.2, "moment_μB": 0.0}, "at_the_start": {"neighbours": {"C": {"count": 2, "shortest_Å": 1.54, "mean_Å": 1.55}, "Ta": {"count": 3, "shortest_Å": 2.23, "mean_Å": 2.4}}, "charge_e": 1.0, "volume_Å³": 6.9, "moment_μB": 0.0, "atoms_near": "C 0.70 0.37 1.32; C 0.30 0.37 -1.49; Ta 0.20 2.22 -0.11; Ta -1.55 0.09 1.87; Ta -2.29 0.25 -1.09; C 1.27 1.42 -1.93; N -1.89 -1.83 -1.09; N -1.76 -1.92 1.63; C -1.71 2.33 -1.33; Ta 1.73 -0.72 2.86; C 1.22 -2.53 -1.97; Ta -0.03 -1.35 -3.20"}, "at_the_top": {"neighbours": {"C": {"count": 2, "shortest_Å": 1.54, "mean_Å": 1.54}, "Ta": {"count": 1, "shortest_Å": 2.45, "mean_Å": 2.45}}, "charge_e": 1.62, "volume_Å³": 5.9, "moment_μB": 0.0, "atoms_near": "C 0.02 0.45 1.47; C -0.15 0.86 -1.28; C 0.46 -1.78 -1.29; Ta -0.61 2.35 0.37; C 0.80 2.02 -1.39; N -2.68 -1.38 -0.65; Ta -0.75 -0.89 -2.89; Ta -2.24 0.42 2.28; Ta -3.16 0.62 -0.91; Ta 1.02 -0.38 3.21; Ta -1.25 -3.07 -0.82; N -2.50 -1.56 1.98; C -0.14 -3.41 0.99"}, "moving_most_across_the_top": "the guest", "at_the_end": {"neighbours": {"C": {"count": 3, "shortest_Å": 1.57, "mean_Å": 1.59}, "Ta": {"count": 3, "shortest_Å": 2.38, "mean_Å": 2.52}}, "charge_e": 1.82, "volume_Å³": 4.1, "moment_μB": 0.0}, "jump_Å": 2.71, "neighbours_left_behind": 4, "other_atoms_that_moved_over_1_Å": [], "band": [[0.0, 0.0], [0.4, 0.27], [0.6, 0.56], [0.9], [1.2, 0.43], [1.5, 0.41], [1.9, 0.08], [2.3, 0.06], [2.6, -0.53], [2.7, -0.69], [2.7, -0.74]], "other_bands'_tops_eV": ["0.95"], "moved_with_spin": false, "rise_in_the_cell's_pressure_from_start_to_top_GPa": -0.5, "estimated_change_at_a_relaxed_volume_eV": {"barrier": 0.0}}, "notes_on_the_results": {"doubts": ["At the end, the guest lies over 1 Å from its place in the hop of the host's own atom."]}}, {"hop": 3, "cell": 2, "between_sites_of": "Ta", "left_the_site": "With no vacancy beside it, the guest slid 1.3 Å off the site.", "no_binding": "The guest's places with and without the vacancy are 1.5 Å apart, so the difference between two sites might count as binding.", "doubts": ["At the start, the guest lies over 1 Å from its place in the hop of the host's own atom.", "Some of these results are doubtful; see the notes after them."], "barrier_eV": {"r²SCAN": 1.09, "PBEsol": 0.84, "RPBE": 1.02}, "end_over_start_eV": {"r²SCAN": -0.03, "PBEsol": -0.23, "RPBE": -0.04}, "substitution_energy_eV": {"r²SCAN": 1.96, "PBEsol": 2.02, "RPBE": 1.76}, "barrier_of_the_host's_own_atom_eV": {"r²SCAN": 0.99, "PBEsol": 0.83, "RPBE": 0.94}, "vacancy's_formation_energy_with_no_guest_eV": {"r²SCAN": 2.45, "PBEsol": 3.0, "RPBE": 2.22}, "log10_of_the_hop's_rate_per_s": {"100 °C": {"r²SCAN": -1.8, "PBEsol": 1.6, "RPBE": -0.9, "spread": 3.4}, "400 °C": {"r²SCAN": 5.0, "PBEsol": 6.9, "RPBE": 5.5, "spread": 1.9}}, "in_r²SCAN": {"with_no_vacancy": {"distance_from_the_site_Å": 1.3, "neighbours": {"C": {"count": 2, "shortest_Å": 1.57, "mean_Å": 1.6}, "Ta": {"count": 5, "shortest_Å": 2.37, "mean_Å": 2.55}}, "charge_e": 0.79, "volume_Å³": 6.3, "moment_μB": 0.0}, "at_the_start": {"neighbours": {"C": {"count": 2, "shortest_Å": 1.48, "mean_Å": 1.49}, "Ta": {"count": 2, "shortest_Å": 2.29, "mean_Å": 2.51}}, "charge_e": 1.61, "volume_Å³": 5.8, "moment_μB": 0.0, "atoms_near": "C -0.36 -0.71 -1.24; C -0.42 -0.02 1.44; Ta -1.96 -1.17 0.23; Ta -1.04 1.63 -1.91; C -1.84 0.20 2.00; N 2.23 -0.05 1.59; N -2.61 0.88 -0.48; C 2.69 0.13 -1.59; C -0.22 3.10 -0.63; Ta 0.77 -1.05 3.00; Ta 1.54 -1.14 -2.87; Ta -0.16 -3.10 -1.54; Ta 1.79 1.94 -2.33; Ta 3.43 1.01 0.21; C 0.38 0.62 -3.51"}, "at_the_top": {"neighbours": {"C": {"count": 3, "shortest_Å": 1.62, "mean_Å": 1.74}, "Ta": {"count": 2, "shortest_Å": 2.36, "mean_Å": 2.49}}, "charge_e": 1.39, "volume_Å³": 5.5, "moment_μB": 0.0}, "moving_most_across_the_top": "the guest", "at_the_end": {"neighbours": {"C": {"count": 2, "shortest_Å": 1.48, "mean_Å": 1.51}, "Ta": {"count": 4, "shortest_Å": 2.56, "mean_Å": 2.79}}, "charge_e": 1.67, "volume_Å³": 4.9, "moment_μB": 0.0}, "jump_Å": 1.55, "neighbours_left_behind": 1, "other_atoms_that_moved_over_1_Å": [], "band": [[0.0, 0.0], [0.3, 0.18], [0.6, 0.84], [1.0, 1.07], [1.2, 0.59], [1.4, 0.2], [1.6, 0.08]], "other_bands'_tops_eV": ["1.20 (unfinished)"], "moved_with_spin": false, "rise_in_the_cell's_pressure_from_start_to_top_GPa": -0.55, "estimated_change_at_a_relaxed_volume_eV": {"barrier": -0.04}}, "notes_on_the_results": {"doubts": ["At the end, the guest lies over 1 Å from its place in the hop of the host's own atom."]}}, {"hop": 4, "cell": 3, "between_sites_of": "Ta", "no_barrier": "From both sites the guest relaxed to within 1 Å of one place, so it makes no hop between them.", "no_binding": "The guest's places with and without the vacancy are 1.6 Å apart, so the difference between two sites might count as binding.", "doubts": ["At the start, the guest lies over 1 Å from its place in the hop of the host's own atom."], "substitution_energy_eV": {"r²SCAN": 2.38, "PBEsol": 2.39, "RPBE": 2.17}, "barrier_of_the_host's_own_atom_eV": {"r²SCAN": 1.76, "PBEsol": 1.78, "RPBE": 1.61}, "vacancy's_formation_energy_with_no_guest_eV": {"PBEsol": 3.62, "RPBE": 2.88}, "in_r²SCAN": {"with_no_vacancy": {"distance_from_the_site_Å": 0.8, "neighbours": {"N": {"count": 4, "shortest_Å": 1.54, "mean_Å": 1.6}, "Ta": {"count": 3, "shortest_Å": 2.58, "mean_Å": 2.64}}, "charge_e": 2.23, "volume_Å³": 1.7, "moment_μB": 0.0}, "at_the_start": {"neighbours": {"C": {"count": 1, "shortest_Å": 1.58, "mean_Å": 1.58}, "N": {"count": 2, "shortest_Å": 1.48, "mean_Å": 1.49}, "Ta": {"count": 1, "shortest_Å": 2.96, "mean_Å": 2.96}}, "charge_e": 2.17, "volume_Å³": 2.5, "moment_μB": 0.0, "atoms_near": "N -0.74 -1.17 -0.53; N 1.50 -0.14 0.07; C -0.82 1.29 0.42; Ta -0.21 2.86 -0.75; Ta 1.94 -2.19 0.89; Ta -2.75 -0.98 -0.98; Ta -1.11 -2.82 0.74; C 1.66 -0.88 2.61; N -0.11 1.90 -2.60; N 1.58 -1.23 -2.58; N -1.50 -1.65 2.40; Ta -0.25 -2.33 -2.30; Ta 2.85 0.61 1.60; Ta 3.05 -0.23 -1.31; C 0.79 -3.39 -0.37; Ta -1.17 2.55 2.19; N -1.81 -0.82 -2.99"}}}], "run_times": ["r²SCAN relaxations and elastic bands in our DFT code, for a hop into a vacancy, 4 runs (111 atoms): 32 to 45 s each on one H200.", "searches for lower electronic states, and single points in r²SCAN, PBEsol and RPBE, in our DFT code, 6 runs (111 to 112 atoms): 37 to 116 s each on one H200.", "a search for paths on the learned potential PET-MAD-S 1.6, 4 runs (111 atoms): 67 to 907 s each on 4 vCPUs (AMD EPYC).", "r²SCAN relaxations and elastic bands in our DFT code, for a hop into a vacancy, 4 runs (111 atoms): 25 to 91 s each on one H100.", "searches for lower electronic states, and single points in r²SCAN, PBEsol and RPBE, in our DFT code, 9 runs (111 to 112 atoms): 37 to 116 s each on one H100.", "r²SCAN relaxations in our DFT code, of a guest on the host's site, 4 runs (112 atoms): 340 to 1,302 s each on 8 vCPUs (AMD EPYC, Intel Xeon).", "r²SCAN relaxation of an element's crystal in our DFT code, 2 runs (1 to 12 atoms): 8 to 11 s each on 8 vCPUs (AMD EPYC).", "PBEsol relaxation of an element's crystal in our DFT code, 2 runs (1 to 12 atoms): 7 to 8 s each on 8 vCPUs (AMD EPYC).", "RPBE relaxation of an element's crystal in our DFT code, 2 runs (1 to 12 atoms): 7 to 9 s each on 8 vCPUs (AMD EPYC)."]}